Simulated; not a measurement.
{"material": "Bi(0001) on Sn-ended Ti₂SnC(0001) (211 MAX structure)", "family": "metal films on conducting carbides and nitrides", "design": {"metal": "Bi(0001)", "substrate": "Ti2SnC(0001):Sn"}, "interface": "Bi(0001) on Sn-ended Ti₂SnC(0001) (211 MAX structure)", "metal_structure": "α-arsenic", "model": "A clean film on a clean face, at 0 K. It is strained to a common cell with at least six of its atoms to a layer, and never to a smaller one or a multiple of that, even where the two lattices match, so it usually meets the face at many different sites. The work of adhesion is the work to part them, or twice the metal's surface energy if that is less. The contact angle follows from it by the Young–Dupré equation.", "method": "r²SCAN+rVV10 with PAW at 450 eV, in the DFT code. The learned potential PET-MAD searched for the face's reconstruction and the film's placing, and DFT relaxed the lowest that it found, with the ceramic's lower half held and the film's outer layers rigid. There is no dipole correction. The metal's surface energy is for the film's own strain, by r²SCAN+rVV10, with its own PAW datasets and a smooth cutoff centred on 330 eV. The crystal was strained in the plane as the film is, and its planes' spacing was relaxed. A slab of eight such planes, with one cell in the plane and so no room to reconstruct, was relaxed, and counted from that crystal. With no strain that method gives 0.31 J/m², against 0.31 at 450 eV in the DFT code. Each material's crystal, the ceramic's surface energy and an insulator's band edges were calculated once beforehand, and aren't among this design's timed runs. The crystals and edges are from the DFT code, and a surface energy whose method isn't given above is from the DFT code.", "check_against_measurements": {"summary": "The work of adhesion was compared with published wetting, mostly read at second hand (Samsonov 1980, Xiao 1996, Nicholas 1998, Frage 2002, and others). Nearly all is of liquid drops, whose works were divided by 0.78, the median ratio of the liquids' measured tensions to the calculated surface energies. Only six pairs on these crystals were scored, too few for a verdict. Changes between Ag, Cu, Co and Ni on TiN were 0.89 J/m² off, against 1.68 for predicting none. The one change of substrate was 2.7 J/m² off, against a single doubtful angle for Co on ZrN, so the least change is supported only for a change of metal. On TiN and TiC, Ag, Cu, Co and Sn came out 0.5 to 1.2 J/m² too high. Pairs that reacted in the laboratory or were disputed were left out, though some are allowed here, such as Co on TiC. The angle was not scored, and the height is unchecked. Those six are all on the rock salt structure. Two that were found later, Cu on Mo₂C and Ag on Ti₂SnC, were missed by 0.1 and 0.2 J/m². The second was calculated to wet fully, so its value is just twice silver's surface energy. The other structures are unchecked, as are films of Sb, Bi and compounds.", "properties": {"work of adhesion": {"bar": "missed, with an error in a change of 1.30 J/m² where at most 0.45 was allowed, on 4 independent changes where 8 were needed", "least_change_taken_as_resolved": "1.5 J/m²"}}}, "warnings": ["This face's ending names its highest atoms, or an ionic crystal's highest cation, which needn't make up its whole outer plane.", "There is no spin–orbit coupling, which weakens the bonds of metallic bismuth, and lowers the conduction edge of a compound of lead or bismuth."], "caution": "Some of these results are doubtful; see the notes after them.", "work_of_adhesion_J_per_m2": 0.47, "work_to_part_J_per_m2": 0.67, "work_to_part_before_sides_relax_J_per_m2": 0.72, "work_to_part_by_PET_MAD_J_per_m2": 0.33, "given_back_as_sides_relax_J_per_m2": {"film": 0.02, "ceramic": 0.03}, "contact_angle_degrees": 0, "metal_surface_energy_J_per_m2": 0.24, "ceramic_surface_energy_mean_of_both_faces_J_per_m2": 2.21, "first_layer_above_highest_ceramic_atom_angstrom": 2.91, "first_layer_to_nearest_ceramic_atom": {"Bi–Ti": {"least_angstrom": 5.35, "mean_angstrom": 5.52, "film_atoms": 7, "film_atoms_near_the_least": 7, "near_means_within_angstrom": 0.35}, "Bi–C": {"least_angstrom": 6.51, "mean_angstrom": 6.63, "film_atoms": 7, "film_atoms_near_the_least": 7, "near_means_within_angstrom": 0.35}, "Bi–Sn": {"least_angstrom": 3.18, "mean_angstrom": 3.28, "film_atoms": 7, "film_atoms_near_the_least": 7, "near_means_within_angstrom": 0.35}}, "in_the_top_angstrom_of_a_cell_of_the_bare_face": "1 Sn", "area_angstrom2": 112.1, "film_principal_strains": [-0.0486, -0.0486], "angle_as_laid_between_film_shortest_in_plane_bond_and_face_shortest_repeat_degrees": 5.2, "k_mesh": [3, 3, 1], "crystals": ["Ti₂SnC is indexed in P63/mmc, with a = 3.156 Å, c = 13.692 Å, as DFT relaxed it. It started from the Materials Project's entry mp-3871, which PET-MAD relaxed first.", "Bi is indexed in R-3m, with a = 4.521 Å, c = 12.034 Å, as DFT relaxed it. It started from the Crystallography Open Database's entry 9009658, which PET-MAD relaxed first."], "structure_relaxed_by_PET_MAD": {"cell_angstrom": [[-3.156, 10.933, 0.0], [-7.89, -8.2, 0.0], [0.0, 0.0, 36.068]], "elements": ["Ti", "Ti", "Ti", "Ti", "Ti", "Ti", "Ti", "Ti", "Ti", "Ti", "Ti", "Ti", "Ti", "C", "C", "C", "C", "C", "C", "C", "C", "C", "C", "C", "C", "C", "Ti", "Ti", "Ti", "Ti", "Ti", "Ti", "Ti", "Ti", "Ti", "Ti", "Ti", "Ti", "Ti", "Sn", "Sn", "Sn", "Sn", "Sn", "Sn", "Sn", "Sn", "Sn", "Sn", "Sn", "Sn", "Sn", "Ti", "Ti", "Ti", "Ti", "Ti", "Ti", "Ti", "Ti", "Ti", "Ti", "Ti", "Ti", "Ti", "C", "C", "C", "C", "C", "C", "C", "C", "C", "C", "C", "C", "C", "Ti", "Ti", "Ti", "Ti", "Ti", "Ti", "Ti", "Ti", "Ti", "Ti", "Ti", "Ti", "Ti", "Sn", "Sn", "Sn", "Sn", "Sn", "Sn", "Sn", "Sn", "Sn", "Sn", "Sn", "Sn", "Sn", "Bi", "Bi", "Bi", "Bi", "Bi", "Bi", "Bi", "Bi", "Bi", "Bi", "Bi", "Bi", "Bi", "Bi", "Bi", "Bi", "Bi", "Bi", "Bi", "Bi", "Bi", "Bi", "Bi", "Bi", "Bi", "Bi", "Bi", "Bi", "Bi", "Bi", "Bi", "Bi", "Bi", "Bi", "Bi", "Bi", "Bi", "Bi", "Bi", "Bi", "Bi", "Bi"], "positions_angstrom": [[-6.312, -3.644, 5.5], [-7.89, -0.911, 5.5], [-9.468, 1.822, 5.5], [-4.734, -0.911, 5.5], [-6.312, 1.822, 5.5], [-7.89, 4.556, 5.5], [-3.156, 1.822, 5.5], [-4.734, 4.556, 5.5], [-6.312, 7.289, 5.5], [-7.89, -6.378, 5.5], [-1.578, 4.556, 5.5], [-3.156, 7.289, 5.5], [-1.578, -0.911, 5.5], [-6.312, -5.466, 6.545], [-7.89, -2.733, 6.545], [-9.468, 0.0, 6.545], [-4.734, -2.733, 6.545], [-6.312, 0.0, 6.545], [-7.89, 2.733, 6.545], [-3.156, 0.0, 6.545], [-4.734, 2.733, 6.545], [-6.312, 5.467, 6.545], [-11.046, 2.733, 6.545], [-1.578, 2.733, 6.545], [-3.156, 5.467, 6.545], [-4.734, 8.2, 6.545], [-4.734, -4.555, 7.696], [-6.312, -1.822, 7.696], [-7.89, 0.912, 7.696], [-3.156, -1.822, 7.696], [-4.734, 0.912, 7.696], [-6.312, 3.645, 7.696], [-1.578, 0.912, 7.696], [-3.156, 3.645, 7.696], [-4.734, 6.378, 7.696], [-9.468, 3.645, 7.696], [-7.89, -4.555, 7.696], [-9.468, -1.822, 7.696], [-3.156, 9.111, 7.696], [-6.312, -3.644, 10.012], [-7.89, -0.911, 10.012], [-9.468, 1.822, 10.012], [-4.734, -0.911, 10.012], [-6.312, 1.822, 10.012], [-7.89, 4.556, 10.012], [-3.156, 1.822, 10.012], [-4.734, 4.556, 10.012], [-6.312, 7.289, 10.012], [-7.89, -6.378, 10.012], [-1.578, 4.556, 10.012], [-3.156, 7.289, 10.012], [-1.578, -0.911, 10.012], [-4.731, -4.551, 12.337], [-6.315, -1.819, 12.35], [-7.893, 0.906, 12.348], [-3.156, -1.82, 12.352], [-4.736, 0.911, 12.353], [-6.31, 3.644, 12.342], [-1.586, 0.912, 12.345], [-3.16, 3.648, 12.354], [-4.732, 6.38, 12.355], [-9.472, 3.642, 12.332], [-7.897, -4.549, 12.34], [-9.473, -1.821, 12.359], [-3.16, 9.107, 12.351], [-6.314, -5.465, 13.446], [-7.893, -2.732, 13.471], [-9.472, -0.001, 13.476], [-4.735, -2.732, 13.465], [-6.315, -0.001, 13.472], [-7.894, 2.731, 13.454], [-3.16, 0.001, 13.472], [-4.738, 2.733, 13.471], [-6.312, 5.466, 13.462], [-0.006, -0.001, 13.458], [-1.583, 2.736, 13.465], [-3.159, 5.467, 13.481], [-4.737, 8.2, 13.476], [-6.31, -3.65, 14.58], [-7.889, -0.911, 14.607], [-9.473, 1.828, 14.583], [-4.737, -0.912, 14.604], [-6.321, 1.822, 14.593], [-7.896, 4.553, 14.565], [-3.16, 1.823, 14.602], [-4.742, 4.55, 14.603], [-6.32, 7.287, 14.595], [-7.89, -6.375, 14.568], [-1.578, 4.552, 14.606], [-3.16, 7.291, 14.616], [-1.584, -0.906, 14.599], [-4.742, -4.575, 17.046], [-6.312, -1.827, 17.08], [-7.923, 0.941, 17.075], [-3.168, -1.828, 17.087], [-4.749, 0.924, 17.076], [-6.343, 3.644, 17.057], [-1.567, 0.941, 17.051], [-3.154, 3.653, 17.107], [-4.756, 6.369, 17.084], [-9.482, 3.668, 17.022], [-7.866, -4.55, 17.038], [-9.468, -1.81, 17.1], [-3.174, 9.145, 17.082], [-17.384, -4.945, 20.287], [-11.283, -0.681, 20.177], [-15.562, -1.035, 20.274], [-11.99, 6.789, 20.23], [-13.795, 2.867, 20.206], [-18.036, 2.459, 20.222], [-13.076, -4.555, 20.273], [-15.336, -3.509, 21.996], [-17.152, -7.474, 21.961], [-13.478, 0.411, 21.966], [-17.841, -0.017, 21.986], [-11.783, 4.312, 21.959], [-16.038, 3.891, 21.992], [-11.073, -3.092, 22.034], [-15.151, -6.006, 24.944], [-9.064, -1.711, 24.944], [-13.347, -2.102, 24.944], [-17.63, -2.492, 24.944], [-11.544, 1.803, 24.944], [-15.827, 1.413, 24.944], [-14.023, 5.317, 24.944], [-17.405, -4.965, 26.556], [-11.318, -0.67, 26.556], [-15.602, -1.06, 26.556], [-11.994, 6.749, 26.556], [-13.798, 2.844, 26.556], [-18.081, 2.454, 26.556], [-13.122, -4.574, 26.556], [-15.376, -3.533, 28.955], [-17.18, -7.438, 28.955], [-13.573, 0.372, 28.955], [-17.856, -0.019, 28.955], [-11.769, 4.276, 28.955], [-16.052, 3.886, 28.955], [-11.093, -3.143, 28.955], [-15.151, -6.006, 30.568], [-9.064, -1.711, 30.568], [-13.347, -2.102, 30.568], [-17.63, -2.492, 30.568], [-11.544, 1.803, 30.568], [-15.827, 1.413, 30.568], [-14.023, 5.317, 30.568]]}, "structure_relaxed_by_DFT": {"cell_angstrom": [[-3.156, 10.933, 0.0], [-7.89, -8.2, 0.0], [0.0, 0.0, 36.068]], "elements": ["Ti", "Ti", "Ti", "Ti", "Ti", "Ti", "Ti", "Ti", "Ti", "Ti", "Ti", "Ti", "Ti", "C", "C", "C", "C", "C", "C", "C", "C", "C", "C", "C", "C", "C", "Ti", "Ti", "Ti", "Ti", "Ti", "Ti", "Ti", "Ti", "Ti", "Ti", "Ti", "Ti", "Ti", "Sn", "Sn", "Sn", "Sn", "Sn", "Sn", "Sn", "Sn", "Sn", "Sn", "Sn", "Sn", "Sn", "Ti", "Ti", "Ti", "Ti", "Ti", "Ti", "Ti", "Ti", "Ti", "Ti", "Ti", "Ti", "Ti", "C", "C", "C", "C", "C", "C", "C", "C", "C", "C", "C", "C", "C", "Ti", "Ti", "Ti", "Ti", "Ti", "Ti", "Ti", "Ti", "Ti", "Ti", "Ti", "Ti", "Ti", "Sn", "Sn", "Sn", "Sn", "Sn", "Sn", "Sn", "Sn", "Sn", "Sn", "Sn", "Sn", "Sn", "Bi", "Bi", "Bi", "Bi", "Bi", "Bi", "Bi", "Bi", "Bi", "Bi", "Bi", "Bi", "Bi", "Bi", "Bi", "Bi", "Bi", "Bi", "Bi", "Bi", "Bi", "Bi", "Bi", "Bi", "Bi", "Bi", "Bi", "Bi", "Bi", "Bi", "Bi", "Bi", "Bi", "Bi", "Bi", "Bi", "Bi", "Bi", "Bi", "Bi", "Bi", "Bi"], "positions_angstrom": [[-6.312, -3.644, 5.5], [-7.89, -0.911, 5.5], [-9.468, 1.822, 5.5], [-4.734, -0.911, 5.5], [-6.312, 1.822, 5.5], [-7.89, 4.556, 5.5], [-3.156, 1.822, 5.5], [-4.734, 4.556, 5.5], [-6.312, 7.289, 5.5], [-7.89, -6.378, 5.5], [-1.578, 4.556, 5.5], [-3.156, 7.289, 5.5], [-1.578, -0.911, 5.5], [-6.312, -5.466, 6.545], [-7.89, -2.733, 6.545], [-9.468, 0.0, 6.545], [-4.734, -2.733, 6.545], [-6.312, 0.0, 6.545], [-7.89, 2.733, 6.545], [-3.156, 0.0, 6.545], [-4.734, 2.733, 6.545], [-6.312, 5.467, 6.545], [-11.046, 2.733, 6.545], [-1.578, 2.733, 6.545], [-3.156, 5.467, 6.545], [-4.734, 8.2, 6.545], [-4.734, -4.555, 7.696], [-6.312, -1.822, 7.696], [-7.89, 0.912, 7.696], [-3.156, -1.822, 7.696], [-4.734, 0.912, 7.696], [-6.312, 3.645, 7.696], [-1.578, 0.912, 7.696], [-3.156, 3.645, 7.696], [-4.734, 6.378, 7.696], [-9.468, 3.645, 7.696], [-7.89, -4.555, 7.696], [-9.468, -1.822, 7.696], [-3.156, 9.111, 7.696], [-6.312, -3.644, 10.012], [-7.89, -0.911, 10.012], [-9.468, 1.822, 10.012], [-4.734, -0.911, 10.012], [-6.312, 1.822, 10.012], [-7.89, 4.556, 10.012], [-3.156, 1.822, 10.012], [-4.734, 4.556, 10.012], [-6.312, 7.289, 10.012], [-7.89, -6.378, 10.012], [-1.578, 4.556, 10.012], [-3.156, 7.289, 10.012], [-1.578, -0.911, 10.012], [-4.727, -4.552, 12.313], [-6.312, -1.82, 12.327], [-7.893, 0.903, 12.323], [-3.154, -1.822, 12.329], [-4.733, 0.909, 12.329], [-6.306, 3.641, 12.318], [-1.584, 0.912, 12.322], [-3.156, 3.648, 12.333], [-4.726, 6.376, 12.334], [-9.471, 3.639, 12.306], [-7.895, -4.548, 12.318], [-9.472, -1.823, 12.338], [-3.159, 9.103, 12.329], [-6.311, -5.465, 13.417], [-7.892, -2.732, 13.45], [-9.472, -0.004, 13.456], [-4.73, -2.733, 13.441], [-6.313, -0.004, 13.447], [-7.892, 2.727, 13.426], [-3.156, 0.001, 13.448], [-4.733, 2.733, 13.447], [-6.306, 5.464, 13.438], [-0.004, -0.002, 13.433], [-1.58, 2.738, 13.443], [-3.154, 5.467, 13.466], [-4.732, 8.196, 13.455], [-6.306, -3.648, 14.53], [-7.886, -0.909, 14.565], [-9.472, 1.825, 14.538], [-4.732, -0.911, 14.557], [-6.316, 1.819, 14.541], [-7.893, 4.55, 14.508], [-3.156, 1.822, 14.556], [-4.736, 4.548, 14.565], [-6.313, 7.285, 14.552], [-7.886, -6.374, 14.518], [-1.572, 4.553, 14.574], [-3.159, 7.29, 14.585], [-1.58, -0.909, 14.554], [-4.727, -4.599, 16.899], [-6.289, -1.838, 16.986], [-7.915, 0.935, 16.964], [-3.158, -1.832, 17.013], [-4.744, 0.911, 17.008], [-6.344, 3.622, 16.931], [-1.556, 0.936, 16.942], [-3.138, 3.627, 17.044], [-4.76, 6.343, 17.022], [-9.479, 3.658, 16.879], [-7.837, -4.555, 16.934], [-9.449, -1.814, 17.055], [-3.175, 9.144, 17.01], [-17.408, -4.991, 20.029], [-11.291, -0.701, 19.923], [-15.547, -0.975, 19.993], [-12.069, 6.822, 19.954], [-13.823, 2.835, 19.949], [-18.067, 2.443, 19.93], [-13.035, -4.557, 19.98], [-15.348, -3.503, 21.643], [-17.16, -7.497, 21.727], [-13.465, 0.406, 21.749], [-17.863, -0.039, 21.7], [-11.795, 4.336, 21.658], [-16.078, 3.887, 21.712], [-11.109, -3.087, 21.84], [-15.14, -5.994, 24.352], [-9.053, -1.699, 24.352], [-13.337, -2.089, 24.352], [-17.62, -2.48, 24.352], [-11.533, 1.816, 24.352], [-15.816, 1.425, 24.352], [-14.013, 5.33, 24.352], [-17.395, -4.953, 25.964], [-11.308, -0.657, 25.964], [-15.591, -1.048, 25.964], [-11.984, 6.762, 25.964], [-13.788, 2.857, 25.964], [-18.071, 2.466, 25.964], [-13.111, -4.562, 25.964], [-15.366, -3.521, 28.363], [-17.169, -7.426, 28.363], [-13.562, 0.384, 28.363], [-17.846, -0.007, 28.363], [-11.759, 4.288, 28.363], [-16.042, 3.898, 28.363], [-11.082, -3.13, 28.363], [-15.14, -5.994, 29.976], [-9.053, -1.699, 29.976], [-13.337, -2.089, 29.976], [-17.62, -2.48, 29.976], [-11.533, 1.816, 29.976], [-15.816, 1.425, 29.976], [-14.013, 5.33, 29.976]]}, "work_of_adhesion_is_capped": "The calculated work to part is larger than the metal's own work of cohesion, so the work of adhesion is the latter. The work to part is the interface's, and a margin of under about 0.1 J/m² doesn't settle which would break first.", "notes_on_the_results": {"warnings": ["To fit the cell, the film's area is reduced by over 5%. The metal's surface energy is that strained film's. The comparison with measurements used unstrained ones, so it doesn't test this one.", "The work to part, the contact angle and any cap on the work of adhesion are the strained film's too. A thick film or a drop would shed the strain, and its values would need a less strained cell."]}, "run_times": ["search of a film's placings with PET-MAD (146 atoms): 68 s on 16 vCPUs (AMD EPYC).", "r²SCAN+rVV10 relaxation of a slab, 5 runs (42 to 146 atoms): 50 to 1,433 s each on 16 vCPUs (AMD EPYC, Intel Xeon).", "r²SCAN+rVV10 relaxation of a metal's crystal and slab, 2 runs (2 to 8 atoms): 14 to 25 s each on 16 vCPUs (AMD EPYC)."]}